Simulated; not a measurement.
{"material": "Pm-3m YAg(110) on P6/mmm TaB₂(10-11)", "family": "joints between two conductors", "design": {"substrate": "TaB2", "film": "YAg", "fit": 1}, "method": "One abrupt interface between two stoichiometric slabs in vacuum, at 0 K, with the film strained to the substrate. Indices are on the axes of each space group's standard setting. Each crystal was relaxed beforehand in r²SCAN+rVV10 in VASP. The learned potential PET-MAD ranked its faces and endings, and with D3 chose the arrangement, and but for magnetic metals and some other magnets set the film's thinning and inner displacements and each slab's far face, which DFT holds as they are. r²SCAN+rVV10 in our DFT code (PAW, 480 eV, dipole correction) relaxed up to 6 Å on each side of the interface, and the same atoms of each slab alone, for up to three pairs of endings. The values are those of the pair with the highest work of separation less the cost of its two cuts, which is the potential's less what the bare slabs gain in DFT.", "check_against_measurements": {"summary": "The works were compared with published values for 30 pairs. The 6 pairs of solid elements, whose values rest on estimated surface energies, were 0.27 J/m² off (root mean square), but the 24 of a metal on a carbide, nitride or boride, mostly measured as liquid drops and then raised by 28% (the median by which the solid metals' calculated surface energies exceed their liquids' measured surface tensions), were 1.3 J/m² too high on average, and their differences hardly beat predicting none (1.15 against 1.26 J/m²). The work functions of 41 faces, nearly all of elements, were 0.31 eV off, and 0.11 eV too low on average. Works between other compounds, and the distance, are unchecked. About a fifth of the library was added after this comparison: most of its magnets, ordered alloys and semimetals, every crystal of over 24 atoms, and those with Pr, Nd or a noble gas.", "properties": {"work of separation": {"bar": "missed, with an error in a change of 1.18 J/m², against a bar of 0.45 and 1.44 for predicting no change", "least_change_taken_as_resolved": "1.45 J/m²"}, "contact potential": {"bar": "missed, with an error in a change of 0.41 eV, against a bar of 0.30 and 0.82 for predicting no change", "least_change_taken_as_resolved": "0.45 eV"}}}, "warnings": ["Nothing tests how far the two crystals would react in time, or whether this interface could be grown. Other faces, endings or oxygen contents can give very different values."], "substrate": {"formula": "TaB2", "space_group": "P6/mmm", "lattice_lengths_A": [3.082, 3.082, 3.31], "face": "(10-11)", "cells_in_the_ending": 1, "outer_planes_before_relaxing": "B, Ta at 0.3 Å, B at 0.7 Å, B at 2.1 Å", "on_the_relaxed_bare_face": "each element's outermost atom lies at a depth of 0.0 Å for B and 0.4 Å for Ta", "bare_work_function_eV": 4.5}, "film": {"formula": "YAg", "space_group": "Pm-3m", "lattice_lengths_A": [3.61, 3.61, 3.61], "face": "(110)", "cells_in_the_ending": 1, "outer_planes_before_relaxing": "YAg, YAg at 2.6 Å", "on_the_relaxed_bare_face": "each element's outermost atom lies at a depth of 0.0 Å for Y and 0.4 Å for Ag", "note": "The lattice lengths are the unstrained crystal's, and the bare levels the strained film's.", "bare_work_function_eV": 3.47}, "fit": "3 cells of YAg(110) on 4 of TaB₂(10-11), with [1-11] along [1-210], in 52.4 Å² and 102 atoms; the film is strained by −1.4% and −3.8% in the plane and +2.5% along its normal", "values": {"work_of_separation_J_per_m2": 2.82, "shortest_distance_across_A": 2.4, "contact_potential_eV": -1.04}, "standard_errors": {}, "definitions": {"work_of_separation_J_per_m2": "The energy to part the interface into two relaxed slabs, with the film still strained.", "shortest_distance_across_A": "The shortest distance between an atom of the substrate and one of the film.", "contact_potential_eV": "The film's work function less the substrate's, on the bare faces that join."}, "search": ["the learned potential PET-MAD, with D3's dispersion, relaxed 32 placings, and has a work of separation of 3.04 J/m² for this one", "TaB₂ ends, before relaxing and in one cell of its face, in B, Ta at 0.3 Å, B at 0.7 Å, B at 2.1 Å", "YAg ends, before relaxing and in one cell of its face, in YAg, YAg at 2.6 Å"], "other_endings": [], "bonding": "shortest distance across 2.40 Å (Ag–B, the film's atom first); contacts within 1.17 times their covalent radii and 0.7 Å of both atoms' shortest: Ag–B 5.7 per nm² at 2.40–2.62 Å, Y–B 13.4 per nm² at 2.58–2.98 Å, Ag–Ta 5.7 per nm² at 2.93–3.08 Å, Y–Ta 5.7 per nm² at 3.13–3.16 Å", "structure": {"cell_A": [[-6.164, 0.0, 0.0], [0.0, -8.505, 0.0], [0.0, 0.0, 38.4]], "symbols": "B Ta B B Ta B B Ta B B Ta B B Ta B B Ta B B Ta B B Ta B B Ta B B Ta B B Ta B B Ta B B Ta B B Ta B B Ta B B Ta B B Ta B B Ta B B Ta B B Ta B B Ta B B Ta B B Ta B B Ta B Y Ag Y Ag Y Ag Y Ag Y Ag Y Ag Y Ag Y Ag Y Ag Y Ag Y Ag Y Ag Y Ag Y Ag Y Ag", "substrate_atoms": 72, "positions_from_the_learned_potential_A": [[-4.62, -2.41, 7.36], [-3.08, -4.19, 7.77], [-3.08, -1.76, 7.64], [-3.08, -0.67, 9.4], [-4.62, -2.48, 9.76], [-4.62, -0.07, 10.08], [-3.08, -3.18, 11.47], [-3.08, -0.77, 11.82], [-4.62, -2.62, 12.17], [-4.62, -1.5, 13.55], [-3.08, -3.35, 13.89], [-3.08, -0.95, 14.25], [-4.63, -4.06, 15.6], [-4.62, -1.67, 15.98], [-3.08, -3.48, 16.3], [-3.09, -2.39, 17.82], [-4.65, -4.2, 17.91], [-4.63, -1.81, 18.44], [-1.54, -2.41, 7.36], [-6.16, -4.19, 7.77], [-6.16, -1.76, 7.64], [-6.16, -0.67, 9.4], [-1.54, -2.48, 9.76], [-1.54, -0.07, 10.08], [-6.16, -3.18, 11.47], [-6.16, -0.77, 11.82], [-1.54, -2.62, 12.17], [-1.54, -1.5, 13.55], [-0.0, -3.35, 13.88], [-0.0, -0.95, 14.25], [-1.54, -4.06, 15.61], [-1.54, -1.66, 16.0], [-0.0, -3.47, 16.28], [-0.0, -2.37, 17.84], [-1.51, -4.21, 17.92], [-1.55, -1.81, 18.44], [-3.08, -6.67, 7.36], [-1.54, -8.45, 7.77], [-1.54, -6.01, 7.64], [-1.54, -4.92, 9.4], [-3.08, -6.73, 9.76], [-3.08, -4.33, 10.08], [-1.54, -7.43, 11.47], [-1.54, -5.02, 11.82], [-3.08, -6.87, 12.17], [-3.08, -5.76, 13.55], [-1.54, -7.61, 13.89], [-1.54, -5.2, 14.24], [-3.08, -8.33, 15.64], [-3.08, -5.91, 15.97], [-1.55, -7.74, 16.32], [-1.55, -6.62, 17.78], [-3.08, -8.45, 18.01], [-3.09, -6.0, 18.38], [-6.16, -6.67, 7.36], [-4.62, -8.45, 7.77], [-4.62, -6.01, 7.64], [-4.62, -4.92, 9.4], [-6.16, -6.73, 9.76], [-6.16, -4.33, 10.08], [-4.62, -7.43, 11.47], [-4.62, -5.02, 11.82], [-6.16, -6.87, 12.17], [-0.0, -5.76, 13.55], [-4.62, -7.61, 13.89], [-4.62, -5.2, 14.24], [-0.0, -8.32, 15.63], [-6.16, -5.92, 15.95], [-4.61, -7.75, 16.32], [-4.62, -6.61, 17.79], [-6.16, -8.42, 17.96], [-0.02, -6.02, 18.31], [-0.99, -0.66, 31.04], [-4.07, -0.66, 30.74], [-3.04, -7.75, 28.34], [-2.01, -2.08, 28.48], [-0.99, -0.66, 25.76], [-4.07, -0.66, 25.76], [-3.02, -7.75, 23.15], [-2.06, -2.12, 23.29], [-1.1, -0.65, 20.78], [-4.33, -0.66, 20.59], [-3.04, -3.49, 31.04], [-6.12, -3.49, 30.74], [-5.1, -2.08, 28.34], [-4.07, -4.91, 28.48], [-3.04, -3.5, 25.76], [-6.12, -3.5, 25.76], [-5.11, -2.1, 23.21], [-4.09, -4.92, 23.21], [-3.09, -3.26, 20.42], [-6.16, -3.53, 20.49], [-5.1, -6.33, 31.04], [-2.02, -6.33, 30.74], [-0.99, -4.92, 28.34], [-6.12, -7.75, 28.48], [-5.1, -6.33, 25.76], [-2.01, -6.33, 25.76], [-1.0, -4.91, 23.02], [-6.02, -7.68, 23.14], [-4.78, -6.33, 20.44], [-1.72, -6.23, 20.37]], "relaxed_positions_A": [[-4.62, -2.41, 7.36], [-3.08, -4.19, 7.77], [-3.08, -1.76, 7.64], [-3.08, -0.67, 9.4], [-4.62, -2.48, 9.76], [-4.62, -0.07, 10.08], [-3.08, -3.18, 11.47], [-3.08, -0.77, 11.82], [-4.62, -2.62, 12.17], [-4.62, -1.5, 13.55], [-3.08, -3.34, 13.88], [-3.08, -0.94, 14.26], [-4.62, -4.03, 15.62], [-4.61, -1.64, 15.97], [-3.08, -3.46, 16.32], [-3.09, -2.36, 17.85], [-4.65, -4.17, 17.92], [-4.62, -1.79, 18.45], [-1.54, -2.41, 7.36], [-6.16, -4.19, 7.77], [-6.16, -1.76, 7.64], [-6.16, -0.67, 9.4], [-1.54, -2.48, 9.76], [-1.54, -0.07, 10.08], [-6.16, -3.18, 11.47], [-6.16, -0.77, 11.82], [-1.54, -2.62, 12.17], [-1.54, -1.5, 13.55], [0.0, -3.34, 13.89], [-0.0, -0.94, 14.26], [-1.54, -4.04, 15.62], [-1.54, -1.63, 15.99], [-0.0, -3.45, 16.3], [-0.0, -2.34, 17.88], [-1.51, -4.17, 17.93], [-1.55, -1.77, 18.44], [-3.08, -6.67, 7.36], [-1.54, -8.45, 7.77], [-1.54, -6.01, 7.64], [-1.54, -4.92, 9.4], [-3.08, -6.73, 9.76], [-3.08, -4.33, 10.08], [-1.54, -7.43, 11.47], [-1.54, -5.02, 11.82], [-3.08, -6.87, 12.17], [-3.08, -5.76, 13.55], [-1.54, -7.6, 13.88], [-1.54, -5.19, 14.24], [-3.08, -8.29, 15.66], [-3.08, -5.89, 15.97], [-1.55, -7.72, 16.33], [-1.56, -6.59, 17.82], [-3.08, -8.42, 18.02], [-3.1, -5.96, 18.42], [-6.16, -6.67, 7.36], [-4.62, -8.45, 7.77], [-4.62, -6.01, 7.64], [-4.62, -4.92, 9.4], [-6.16, -6.73, 9.76], [-6.16, -4.33, 10.08], [-4.62, -7.43, 11.47], [-4.62, -5.02, 11.82], [-6.16, -6.87, 12.17], [0.0, -5.76, 13.55], [-4.62, -7.6, 13.9], [-4.62, -5.2, 14.25], [0.0, -8.29, 15.65], [-6.16, -5.9, 15.94], [-4.61, -7.72, 16.34], [-4.62, -6.58, 17.82], [-6.15, -8.4, 17.98], [-0.01, -5.99, 18.32], [-1.01, -0.62, 31.1], [-4.09, -0.62, 30.8], [-3.07, -7.71, 28.4], [-2.04, -2.04, 28.54], [-1.01, -0.62, 25.82], [-4.09, -0.62, 25.82], [-3.05, -7.71, 23.2], [-2.07, -2.09, 23.36], [-1.14, -0.61, 20.83], [-4.4, -0.64, 20.54], [-3.06, -3.45, 31.1], [-6.15, -3.45, 30.8], [-5.12, -2.04, 28.4], [-4.09, -4.87, 28.54], [-3.06, -3.46, 25.82], [-6.14, -3.46, 25.82], [-5.12, -2.05, 23.23], [-4.09, -4.86, 23.28], [-3.11, -3.25, 20.49], [-6.15, -3.52, 20.53], [-5.12, -6.29, 31.1], [-2.04, -6.29, 30.8], [-1.01, -4.88, 28.4], [-6.14, -7.71, 28.54], [-5.12, -6.29, 25.82], [-2.03, -6.29, 25.82], [-1.0, -4.87, 23.08], [-6.06, -7.66, 23.24], [-4.82, -6.3, 20.49], [-1.75, -6.16, 20.4]], "largest_force_eV_per_A": 0.032}, "run_times": ["structure search with the learned potential PET-MAD and D3 (102 atoms): 111 s on 16 vCPUs (Intel Xeon).", "r²SCAN+rVV10 relaxation of a slab in our DFT code, 3 runs (30 to 102 atoms): 35 to 229 s each on 16 vCPUs (Intel Xeon).", "r²SCAN+rVV10 single point of a slab in our DFT code, 3 runs (30 to 102 atoms): 72 to 281 s each on 16 vCPUs (Intel Xeon)."]}